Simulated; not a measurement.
{"formula": "ZnMnO3", "space_group": "R-3", "property": "magnetic ground state among collinear orders", "method": {"name": "r²SCAN+U (U = 1.7 eV on Mn)", "program": "dft", "known_error": "On oxides and halides with a U in our tests, it told rightly whether a magnet has a net moment or is an antiferromagnet in 158 of 184, missed measured ordered moments by 0.3 μB on average, and gave an order to 10 of 11 that really have none."}, "notes": ["The moments are spins alone, and a site's is that within a sphere whose radius is about 0.4 of its atom's shortest bond.", "In our tests on oxides, the gap in r²SCAN with a U missed measured ones by 0.5 eV on average, and was about as often too wide as too narrow."], "caution": "Some of these results are doubtful; see the notes after them.", "structure": {"cell": {"a": 4.961, "c": 13.757}, "sites": [["Zn", "6c", 0, 0, 0.1339], ["Mn", "6c", 0, 0, 0.3408], ["O", "18f", 0.0155, 0.3745, 0.9229]], "relaxed_in": "r²SCAN+U (U = 1.7 eV on Mn)", "starting_structure": "a calculated one from the Materials Project"}, "values": {"magnetic_order": "ferromagnetic", "kind_of_order_is_decided_in_this_method": true, "net_moment_μB_per_formula_unit": 3.0, "magnetisation_T": 0.72, "site_moments_μB": {"Mn": 2.65}, "list_of_orders": [{"order": "parallel spins", "energy_meV_per_magnetic_atom": 0}, {"order": "spins opposed in none of the Mn–Mn pairs at 2.87 Å and half at 4.38 Å", "energy_meV_per_magnetic_atom": 2.3}, {"order": "spins opposed in none of the Mn–Mn pairs at 2.87 Å and all at 4.38 Å", "energy_meV_per_magnetic_atom": 4.7}, {"order": "spins opposed in 1/3 of the Mn–Mn pairs at 2.87 Å and none at 4.38 Å", "energy_meV_per_magnetic_atom": 6.6}, {"order": "spins opposed in all of the Mn–Mn pairs at 2.87 Å and all at 4.38 Å", "energy_meV_per_magnetic_atom": 15.3}]}, "ground_state": {"method": "r²SCAN+U", "program": "dft", "energy_above_hull_meV_per_atom": 8}, "notes_on_the_results": {"notes": ["By their coarse meshes of k-points, the list's energies can be several meV off.", "This is the lowest state found from ten collinear starts. The list's distances and energies, per Mn, are from rougher runs with fewer k-points, on the structure relaxed from parallel spins. With the full k-points, and relaxed only where that promised a gain, the best other state of short period lies 4.7 meV per Mn higher. An order that turns over less often, as with two layers up and two down, lies closer to parallel spins, at +2.3 meV per Mn with the full k-points, but isn't counted as the best other state. The list leaves out further states, from +7.2 up."]}}